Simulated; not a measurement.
{"material": "amorphous Ti₀.₈Be₀.₂O₁.₁N₀.₄₇ on GaN", "family": "amorphous insulators on GaN and silicon carbide", "design": {"channel": "GaN", "host": "Ti", "guest": "Be", "share": 0.2, "nitrogen": 0.3}, "what": "one periodic stack of amorphous Ti₀.₈Be₀.₂O₁.₁N₀.₄₇ and GaN(0001), with two interfaces", "formula": "Be9Ga120Ti37H18N144O56", "method": "Quenched from the melt with the learned potential PET-MAD, and partly relaxed in r²SCAN with the channel's inner planes held. The barriers use this stack's line-up, HSE06 edges for the channel, and dielectric-dependent PBE0 edges for the vibrating glass. The channel is two mirrored halves, whose backs are capped with hydrogen and face each other across a gap.", "check_against_measurements": {"summary": "Barriers for holes were compared with 18 photoemission values from three groups, mostly of simple oxides on GaN. A change of insulator within one group's values was 0.63 eV off, against 1.03 eV for predicting no change, but among the metal oxides alone it was hardly better than predicting no change. Barriers for electrons failed the same check (1.6 eV off, no better than no change), and oxynitrides, the interface's own dipole and the other properties are unchecked.", "properties": {"barrier for holes": {"bar": "missed, with an error in a change of 0.63 eV, where 0.5 was allowed and predicting no change gives 1.03", "least_change_taken_as_resolved": "0.65 eV"}}, "failed": {"barrier for electrons": "an error in a change of 1.63 eV, against a bar of 0.50 and 1.60 for predicting no change"}}, "known_limit": "Against 12 measured cases on GaN and SiC, ten of this method's conduction edges were within about 0.8 eV, as often high as low. MgO's was about 3 eV too low, and that of an oxide of Al and Ti 1.5 eV too high. So a change in the barrier for electrons between insulators was no better than predicting none.", "caveats": ["By our own rule, a cell is partly crystallised if its cations' strongest Bragg peak is over half a perfect crystal's. Glassy ones have 0.15 to 0.4 of it, and some lie between.", "The hybrid's gaps of these glasses can miss those of real films by about 2 eV either way. Silica's is 9.9 eV against a measured 8.9 (Afanas'ev and Stesmans, 2000), and MgO's barriers on GaN are 2.3 eV for holes and 0.1 for electrons, against a measured 1.2 and 2.8 (Supardan and colleagues, 2019)."], "against_photoemission": "This very pair wasn't compared. In the check's TiO₂ on GaN, the insulator's conduction edge over the channel's valence edge is 0.53 eV above one group's measured value, and the barrier for holes is 0.34 eV above one group's measured value. Nitrogen moves the valence edge, and this design may miss by another amount.", "quench_ps": 13.8, "partly_crystallised": false, "strongest_bragg_peak_of_the_cations": 0.226, "barriers_ev": {"electrons": 0.179, "holes": -0.095}, "r2scan_gap_at_one_k_point_ev": 1.997, "largest_force_left_ev_angstrom": 0.179, "structure_from_learned_potential": {"lattice_angstrom": [[9.567, 5.524, 0.0], [-9.567, 5.524, 0.0], [0.0, 0.0, 44.495]], "sites_fractional": [["Ga", 0.9995, 0.5057, 0.6306], ["Ga", 0.1684, 0.844, 0.6308], ["Ga", 0.9993, 0.0042, 0.6318], ["Ga", 0.1665, 0.3389, 0.6277], ["Ga", 0.3349, 0.6707, 0.6305], ["Ga", 0.3323, 0.1813, 0.6345], ["Ga", 0.5074, 0.5091, 0.6274], ["Ga", 0.6668, 0.8391, 0.6285], ["Ga", 0.4967, 0.0076, 0.6294], ["Ga", 0.6636, 0.3388, 0.628], ["Ga", 0.8387, 0.6741, 0.6318], ["Ga", 0.8328, 0.1729, 0.6297], ["N", 0.1684, 0.6738, 0.6175], ["N", 0.3326, 0.0129, 0.6167], ["N", 0.1641, 0.1695, 0.6165], ["N", 0.3368, 0.506, 0.6153], ["N", 0.4983, 0.8401, 0.6161], ["N", 0.498, 0.3379, 0.615], ["N", 0.6758, 0.6769, 0.6148], ["N", 0.8344, 0.0075, 0.6162], ["N", 0.6656, 0.1714, 0.6156], ["N", 0.8333, 0.5052, 0.6165], ["N", 0.0015, 0.8392, 0.616], ["N", 0.9973, 0.3389, 0.6154], ["Ga", 0.167, 0.6678, 0.5727], ["Ga", 0.3329, 0.0022, 0.5727], ["Ga", 0.1667, 0.166, 0.5727], ["Ga", 0.3338, 0.5009, 0.5716], ["Ga", 0.4997, 0.8341, 0.572], ["Ga", 0.4984, 0.3325, 0.5717], ["Ga", 0.6689, 0.6682, 0.5715], ["Ga", 0.8343, 0.0013, 0.5723], ["Ga", 0.6664, 0.167, 0.5718], ["Ga", 0.8336, 0.5013, 0.5722], ["Ga", 0.0, 0.8341, 0.5725], ["Ga", 0.999, 0.3338, 0.5718], ["N", 0.0, 0.5, 0.5578], ["N", 0.1667, 0.8333, 0.5578], ["N", 0.0, 0.0, 0.5578], ["N", 0.1667, 0.3333, 0.5578], ["N", 0.3333, 0.6667, 0.5578], ["N", 0.3333, 0.1667, 0.5578], ["N", 0.5, 0.5, 0.5578], ["N", 0.6667, 0.8333, 0.5578], ["N", 0.5, 0.0, 0.5578], ["N", 0.6667, 0.3333, 0.5578], ["N", 0.8333, 0.6667, 0.5578], ["N", 0.8333, 0.1667, 0.5578], ["Ga", 0.0, 0.5, 0.5138], ["Ga", 0.1667, 0.8333, 0.5138], ["Ga", 0.0, 0.0, 0.5138], ["Ga", 0.1667, 0.3333, 0.5138], ["Ga", 0.3333, 0.6667, 0.5138], ["Ga", 0.3333, 0.1667, 0.5138], ["Ga", 0.5, 0.5, 0.5138], ["Ga", 0.6667, 0.8333, 0.5138], ["Ga", 0.5, 0.0, 0.5138], ["Ga", 0.6667, 0.3333, 0.5138], ["Ga", 0.8333, 0.6667, 0.5138], ["Ga", 0.8333, 0.1667, 0.5138], ["N", 0.1667, 0.6667, 0.4995], ["N", 0.3333, 1.0, 0.4995], ["N", 0.1667, 0.1667, 0.4995], ["N", 0.3333, 0.5, 0.4995], ["N", 0.5, 0.8333, 0.4995], ["N", 0.5, 0.3333, 0.4995], ["N", 0.6667, 0.6667, 0.4995], ["N", 0.8333, 1.0, 0.4995], ["N", 0.6667, 0.1667, 0.4995], ["N", 0.8333, 0.5, 0.4995], ["N", 0.0, 0.8333, 0.4995], ["N", 1.0, 0.3333, 0.4995], ["Ga", 0.1667, 0.6667, 0.4555], ["Ga", 0.3333, 1.0, 0.4555], ["Ga", 0.1667, 0.1667, 0.4555], ["Ga", 0.3333, 0.5, 0.4555], ["Ga", 0.5, 0.8333, 0.4555], ["Ga", 0.5, 0.3333, 0.4555], ["Ga", 0.6667, 0.6667, 0.4555], ["Ga", 0.8333, 1.0, 0.4555], ["Ga", 0.6667, 0.1667, 0.4555], ["Ga", 0.8333, 0.5, 0.4555], ["Ga", 0.0, 0.8333, 0.4555], ["Ga", 1.0, 0.3333, 0.4555], ["N", 0.0, 0.5, 0.4411], ["N", 0.1667, 0.8333, 0.4411], ["N", 0.0, 0.0, 0.4411], ["N", 0.1667, 0.3333, 0.4411], ["N", 0.3333, 0.6667, 0.4411], ["N", 0.3333, 0.1667, 0.4411], ["N", 0.5, 0.5, 0.4411], ["N", 0.6667, 0.8333, 0.4411], ["N", 0.5, 0.0, 0.4411], ["N", 0.6667, 0.3333, 0.4411], ["N", 0.8333, 0.6667, 0.4411], ["N", 0.8333, 0.1667, 0.4411], ["Ga", 0.0, 0.5, 0.3971], ["Ga", 0.1667, 0.8333, 0.3971], ["Ga", 0.0, 0.0, 0.3971], ["Ga", 0.1667, 0.3333, 0.3971], ["Ga", 0.3333, 0.6667, 0.3971], ["Ga", 0.3333, 0.1667, 0.3971], ["Ga", 0.5, 0.5, 0.3971], ["Ga", 0.6667, 0.8333, 0.3971], ["Ga", 0.5, 0.0, 0.3971], ["Ga", 0.6667, 0.3333, 0.3971], ["Ga", 0.8333, 0.6667, 0.3971], ["Ga", 0.8333, 0.1667, 0.3971], ["N", 0.1667, 0.6667, 0.3827], ["N", 0.3333, 1.0, 0.3827], ["N", 0.1667, 0.1667, 0.3827], ["N", 0.3333, 0.5, 0.3827], ["N", 0.5, 0.8333, 0.3827], ["N", 0.5, 0.3333, 0.3827], ["N", 0.6667, 0.6667, 0.3827], ["N", 0.8333, 1.0, 0.3827], ["N", 0.6667, 0.1667, 0.3827], ["N", 0.8333, 0.5, 0.3827], ["N", 0.0, 0.8333, 0.3827], ["N", 1.0, 0.3333, 0.3827], ["H", 0.3333, 1.0, 0.3598], ["H", 0.1667, 0.1667, 0.3598], ["H", 0.3333, 0.5, 0.3598], ["H", 0.5, 0.8333, 0.3598], ["H", 0.6667, 0.6667, 0.3598], ["H", 0.6667, 0.1667, 0.3598], ["H", 0.8333, 0.5, 0.3598], ["H", 0.0, 0.8333, 0.3598], ["H", 1.0, 0.3333, 0.3598], ["Ga", 0.9973, 0.4993, 0.0016], ["Ga", 0.167, 0.8351, 0.0033], ["Ga", 0.0016, 0.9986, 0.0], ["Ga", 0.1683, 0.3328, 0.9991], ["Ga", 0.3324, 0.6646, 0.001], ["Ga", 0.3325, 0.1673, 0.9994], ["Ga", 0.5004, 0.4997, 0.9985], ["Ga", 0.6629, 0.8336, 0.0013], ["Ga", 0.4967, 0.0009, 0.9999], ["Ga", 0.6659, 0.3343, 0.0023], ["Ga", 0.8289, 0.6683, 0.0019], ["Ga", 0.835, 0.1631, 0.9962], ["N", 0.1667, 0.6663, 0.0156], ["N", 0.3339, 0.0037, 0.0154], ["N", 0.1673, 0.1676, 0.0149], ["N", 0.3342, 0.4987, 0.0144], ["N", 0.4972, 0.8349, 0.0149], ["N", 0.4983, 0.3341, 0.0148], ["N", 0.6617, 0.6662, 0.0149], ["N", 0.8333, 0.9989, 0.0136], ["N", 0.6694, 0.1662, 0.0127], ["N", 0.8309, 0.5016, 0.0157], ["N", 0.9968, 0.8306, 0.0156], ["N", 0.9987, 0.3302, 0.0129], ["Ga", 0.1669, 0.6666, 0.0589], ["Ga", 0.3344, 0.0015, 0.0588], ["Ga", 0.1673, 0.167, 0.0582], ["Ga", 0.3334, 0.4993, 0.0581], ["Ga", 0.4993, 0.8334, 0.0585], ["Ga", 0.4992, 0.3337, 0.0583], ["Ga", 0.6653, 0.6662, 0.0586], ["Ga", 0.8339, 0.0006, 0.0578], ["Ga", 0.6681, 0.1664, 0.0576], ["Ga", 0.8332, 0.5006, 0.0591], ["Ga", 0.9994, 0.8333, 0.059], ["Ga", 0.0, 0.3323, 0.0575], ["N", 0.0, 0.5, 0.0728], ["N", 0.1667, 0.8333, 0.0728], ["N", 0.0, 0.0, 0.0728], ["N", 0.1667, 0.3333, 0.0728], ["N", 0.3333, 0.6667, 0.0728], ["N", 0.3333, 0.1667, 0.0728], ["N", 0.5, 0.5, 0.0728], ["N", 0.6667, 0.8333, 0.0728], ["N", 0.5, 0.0, 0.0728], ["N", 0.6667, 0.3333, 0.0728], ["N", 0.8333, 0.6667, 0.0728], ["N", 0.8333, 0.1667, 0.0728], ["Ga", 0.0, 0.5, 0.1167], ["Ga", 0.1667, 0.8333, 0.1167], ["Ga", 0.0, 0.0, 0.1167], ["Ga", 0.1667, 0.3333, 0.1167], ["Ga", 0.3333, 0.6667, 0.1167], ["Ga", 0.3333, 0.1667, 0.1167], ["Ga", 0.5, 0.5, 0.1167], ["Ga", 0.6667, 0.8333, 0.1167], ["Ga", 0.5, 0.0, 0.1167], ["Ga", 0.6667, 0.3333, 0.1167], ["Ga", 0.8333, 0.6667, 0.1167], ["Ga", 0.8333, 0.1667, 0.1167], ["N", 0.1667, 0.6667, 0.1311], ["N", 0.3333, 1.0, 0.1311], ["N", 0.1667, 0.1667, 0.1311], ["N", 0.3333, 0.5, 0.1311], ["N", 0.5, 0.8333, 0.1311], ["N", 0.5, 0.3333, 0.1311], ["N", 0.6667, 0.6667, 0.1311], ["N", 0.8333, 1.0, 0.1311], ["N", 0.6667, 0.1667, 0.1311], ["N", 0.8333, 0.5, 0.1311], ["N", 0.0, 0.8333, 0.1311], ["N", 1.0, 0.3333, 0.1311], ["Ga", 0.1667, 0.6667, 0.1751], ["Ga", 0.3333, 1.0, 0.1751], ["Ga", 0.1667, 0.1667, 0.1751], ["Ga", 0.3333, 0.5, 0.1751], ["Ga", 0.5, 0.8333, 0.1751], ["Ga", 0.5, 0.3333, 0.1751], ["Ga", 0.6667, 0.6667, 0.1751], ["Ga", 0.8333, 1.0, 0.1751], ["Ga", 0.6667, 0.1667, 0.1751], ["Ga", 0.8333, 0.5, 0.1751], ["Ga", 0.0, 0.8333, 0.1751], ["Ga", 1.0, 0.3333, 0.1751], ["N", 0.0, 0.5, 0.1895], ["N", 0.1667, 0.8333, 0.1895], ["N", 0.0, 0.0, 0.1895], ["N", 0.1667, 0.3333, 0.1895], ["N", 0.3333, 0.6667, 0.1895], ["N", 0.3333, 0.1667, 0.1895], ["N", 0.5, 0.5, 0.1895], ["N", 0.6667, 0.8333, 0.1895], ["N", 0.5, 0.0, 0.1895], ["N", 0.6667, 0.3333, 0.1895], ["N", 0.8333, 0.6667, 0.1895], ["N", 0.8333, 0.1667, 0.1895], ["Ga", 0.0, 0.5, 0.2335], ["Ga", 0.1667, 0.8333, 0.2335], ["Ga", 0.0, 0.0, 0.2335], ["Ga", 0.1667, 0.3333, 0.2335], ["Ga", 0.3333, 0.6667, 0.2335], ["Ga", 0.3333, 0.1667, 0.2335], ["Ga", 0.5, 0.5, 0.2335], ["Ga", 0.6667, 0.8333, 0.2335], ["Ga", 0.5, 0.0, 0.2335], ["Ga", 0.6667, 0.3333, 0.2335], ["Ga", 0.8333, 0.6667, 0.2335], ["Ga", 0.8333, 0.1667, 0.2335], ["N", 0.1667, 0.6667, 0.2479], ["N", 0.3333, 1.0, 0.2479], ["N", 0.1667, 0.1667, 0.2479], ["N", 0.3333, 0.5, 0.2479], ["N", 0.5, 0.8333, 0.2479], ["N", 0.5, 0.3333, 0.2479], ["N", 0.6667, 0.6667, 0.2479], ["N", 0.8333, 1.0, 0.2479], ["N", 0.6667, 0.1667, 0.2479], ["N", 0.8333, 0.5, 0.2479], ["N", 0.0, 0.8333, 0.2479], ["N", 1.0, 0.3333, 0.2479], ["H", 0.3333, 1.0, 0.2708], ["H", 0.1667, 0.1667, 0.2708], ["H", 0.3333, 0.5, 0.2708], ["H", 0.5, 0.8333, 0.2708], ["H", 0.6667, 0.6667, 0.2708], ["H", 0.6667, 0.1667, 0.2708], ["H", 0.8333, 0.5, 0.2708], ["H", 0.0, 0.8333, 0.2708], ["H", 1.0, 0.3333, 0.2708], ["O", 0.1481, 0.3568, 0.668], ["O", 0.8427, 0.3416, 0.8222], ["O", 0.6466, 0.093, 0.8285], ["O", 0.7214, 0.5397, 0.7197], ["N", 0.8136, 0.8678, 0.9101], ["Be", 0.0893, 0.4366, 0.6854], ["O", 0.195, 0.9547, 0.8338], ["O", 0.4854, 0.03, 0.6714], ["O", 0.2003, 0.8284, 0.7708], ["O", 0.0284, 0.1199, 0.9063], ["O", 0.6698, 0.364, 0.9608], ["Be", 0.9119, 0.0939, 0.8563], ["N", 0.9761, 0.9763, 0.6741], ["O", 0.008, 0.7031, 0.9211], ["Ti", 0.9055, 0.2529, 0.7285], ["O", 0.3266, 0.8377, 0.9171], ["Ti", 0.6613, 0.1839, 0.6896], ["Ti", 0.2374, 0.3116, 0.7009], ["Ti", 0.5182, 0.3267, 0.9371], ["N", 0.988, 0.5183, 0.9601], ["Ti", 0.0273, 0.863, 0.698], ["O", 0.5657, 0.5492, 0.6674], ["O", 0.5129, 0.7176, 0.7973], ["O", 0.4787, 0.9882, 0.9583], ["N", 0.6787, 0.6329, 0.8347], ["O", 0.6416, 0.3829, 0.8468], ["O", 0.8367, 0.5278, 0.7729], ["O", 0.1533, 0.9677, 0.7285], ["Ti", 0.1846, 0.0917, 0.8134], ["Ti", 0.4904, 0.6436, 0.6903], ["O", 0.0441, 0.0272, 0.7805], ["O", 0.6565, 0.8287, 0.6699], ["Ti", 0.7854, 0.6378, 0.7998], ["Ti", 0.2683, 0.3736, 0.8661], ["O", 0.3873, 0.8806, 0.8181], ["Ti", 0.4656, 0.8167, 0.9348], ["Ti", 0.1596, 0.1517, 0.9377], ["O", 0.1773, 0.7492, 0.8537], ["O", 0.3565, 0.6622, 0.6719], ["Be", 0.3382, 0.8789, 0.7864], ["O", 0.5853, 0.5018, 0.7767], ["O", 0.478, 0.9143, 0.7699], ["O", 0.8435, 0.1363, 0.9547], ["Ti", 0.8325, 0.0583, 0.9189], ["Ti", 0.6658, 0.7099, 0.9317], ["N", 0.5033, 0.499, 0.9541], ["O", 0.146, 0.577, 0.9072], ["O", 0.9494, 0.7444, 0.8677], ["O", 0.1946, 0.3267, 0.9573], ["Ti", 0.383, 0.3184, 0.7584], ["Ti", 0.9337, 0.329, 0.8591], ["Ti", 0.8998, 0.5554, 0.7014], ["Be", 0.0909, 0.8919, 0.9434], ["Ti", 0.7567, 0.5424, 0.8691], ["O", 0.6262, 0.9709, 0.9112], ["Ti", 0.686, 0.6768, 0.7404], ["N", 0.7488, 0.9931, 0.787], ["O", 0.7418, 0.4567, 0.9081], ["O", 0.3369, 0.8708, 0.7176], ["Be", 0.1965, 0.8488, 0.7359], ["O", 0.4407, 0.9952, 0.8689], ["N", 0.0446, 0.9999, 0.9595], ["Be", 0.3113, 0.903, 0.8459], ["N", 0.7822, 0.7693, 0.7755], ["N", 0.0913, 0.3907, 0.7199], ["O", 0.1787, 0.8417, 0.9617], ["Be", 0.3367, 0.9329, 0.6863], ["N", 0.5742, 0.7604, 0.7261], ["O", 0.1899, 0.8816, 0.6721], ["N", 0.357, 0.176, 0.9561], ["Be", 0.1734, 0.0828, 0.7546], ["Ti", 0.8384, 0.1803, 0.7997], ["Ti", 0.5634, 0.8961, 0.8082], ["O", 0.1148, 0.3957, 0.8657], ["O", 0.7987, 0.6635, 0.9593], ["Ti", 0.8726, 0.9593, 0.7626], ["O", 0.6441, 0.3301, 0.6701], ["Ti", 0.9794, 0.9208, 0.889], ["N", 0.2038, 0.2366, 0.7402], ["O", 0.6332, 0.8179, 0.9597], ["N", 0.8281, 0.1545, 0.8793], ["Ti", 0.606, 0.0115, 0.8719], ["O", 0.9157, 0.4914, 0.8682], ["N", 0.5073, 0.2848, 0.7307], ["O", 0.3239, 0.3637, 0.9053], ["O", 0.9562, 0.1958, 0.8294], ["O", 0.4944, 0.1848, 0.911], ["N", 0.3415, 0.25, 0.675], ["Ti", 0.3567, 0.5044, 0.9354], ["O", 0.1718, 0.9858, 0.9135], ["Ti", 0.4821, 0.5507, 0.8073], ["N", 0.7979, 0.3449, 0.7192], ["Ti", 0.5751, 0.6762, 0.8657], ["O", 0.3213, 0.4363, 0.7835], ["Ti", 0.6526, 0.2619, 0.8206], ["O", 0.5971, 0.8563, 0.8515], ["N", 0.4119, 0.5371, 0.8481], ["Ti", 0.8134, 0.9339, 0.6954], ["Ti", 0.3671, 0.0264, 0.9297], ["O", 0.2374, 0.2349, 0.8411], ["N", 0.4914, 0.6784, 0.9111], ["O", 0.6498, 0.2509, 0.7809], ["O", 0.8794, 0.0698, 0.7264], ["Be", 0.0666, 0.7937, 0.8376], ["Ti", 0.065, 0.6515, 0.8836], ["O", 0.8987, 0.6805, 0.6724], ["Ti", 0.0373, 0.6468, 0.7707], ["N", 0.4096, 0.4664, 0.7135], ["Ti", 0.6858, 0.3773, 0.7476], ["N", 0.3213, 0.6509, 0.958], ["O", 0.9777, 0.7112, 0.8088], ["Ti", 0.5127, 0.3778, 0.6936], ["O", 0.0027, 0.4991, 0.6726], ["N", 0.8516, 0.8253, 0.7215], ["O", 0.9578, 0.9858, 0.8542], ["N", 0.3164, 0.1605, 0.7835], ["N", 0.9629, 0.2726, 0.7683], ["O", 0.6568, 0.6029, 0.8927], ["Ti", 0.506, 0.8918, 0.7316], ["O", 0.1314, 0.5529, 0.7735], ["Ti", 0.1527, 0.4026, 0.7603], ["Ti", 0.1557, 0.6625, 0.943], ["Ti", 0.8475, 0.5406, 0.9415], ["O", 0.8002, 0.167, 0.6721], ["O", 0.6395, 0.0655, 0.7214], ["N", 0.0314, 0.6879, 0.7262]]}, "structure_after_r2scan": {"lattice_angstrom": [[9.567, 5.524, 0.0], [-9.567, 5.524, 0.0], [0.0, 0.0, 44.495]], "sites_fractional": [["Ga", 0.9997, 0.4998, 0.6315], ["Ga", 0.1691, 0.839, 0.631], ["Ga", 0.9984, 0.9976, 0.6323], ["Ga", 0.166, 0.3339, 0.6283], ["Ga", 0.3352, 0.6658, 0.6309], ["Ga", 0.3319, 0.176, 0.6343], ["Ga", 0.5081, 0.5045, 0.6276], ["Ga", 0.6664, 0.8341, 0.6287], ["Ga", 0.497, 0.0031, 0.63], ["Ga", 0.664, 0.3338, 0.6286], ["Ga", 0.8395, 0.6678, 0.6321], ["Ga", 0.8324, 0.1684, 0.6298], ["N", 0.168, 0.6683, 0.6178], ["N", 0.3332, 0.0084, 0.6168], ["N", 0.1631, 0.1646, 0.6167], ["N", 0.3369, 0.5012, 0.6156], ["N", 0.4982, 0.8358, 0.6162], ["N", 0.4989, 0.3338, 0.6152], ["N", 0.6765, 0.6725, 0.615], ["N", 0.8343, 0.0027, 0.6165], ["N", 0.6653, 0.167, 0.6156], ["N", 0.834, 0.5, 0.6166], ["N", 0.0018, 0.8339, 0.6162], ["N", 0.9978, 0.3346, 0.6155], ["Ga", 0.1668, 0.6671, 0.573], ["Ga", 0.3331, 0.0019, 0.5729], ["Ga", 0.1664, 0.1654, 0.5728], ["Ga", 0.3338, 0.5004, 0.5719], ["Ga", 0.4995, 0.8338, 0.5723], ["Ga", 0.4988, 0.3322, 0.5719], ["Ga", 0.6692, 0.6678, 0.5717], ["Ga", 0.8344, 0.0007, 0.5725], ["Ga", 0.6663, 0.1664, 0.5719], ["Ga", 0.8337, 0.5006, 0.5725], ["Ga", 0.0, 0.8334, 0.5727], ["Ga", 0.9992, 0.3336, 0.572], ["N", 0.0, 0.5, 0.5578], ["N", 0.1667, 0.8333, 0.5578], ["N", 0.0, 0.0, 0.5578], ["N", 0.1667, 0.3333, 0.5578], ["N", 0.3333, 0.6667, 0.5578], ["N", 0.3333, 0.1667, 0.5578], ["N", 0.5, 0.5, 0.5578], ["N", 0.6667, 0.8333, 0.5578], ["N", 0.5, 0.0, 0.5578], ["N", 0.6667, 0.3333, 0.5578], ["N", 0.8333, 0.6667, 0.5578], ["N", 0.8333, 0.1667, 0.5578], ["Ga", 0.0, 0.5, 0.5138], ["Ga", 0.1667, 0.8333, 0.5138], ["Ga", 0.0, 0.0, 0.5138], ["Ga", 0.1667, 0.3333, 0.5138], ["Ga", 0.3333, 0.6667, 0.5138], ["Ga", 0.3333, 0.1667, 0.5138], ["Ga", 0.5, 0.5, 0.5138], ["Ga", 0.6667, 0.8333, 0.5138], ["Ga", 0.5, 0.0, 0.5138], ["Ga", 0.6667, 0.3333, 0.5138], ["Ga", 0.8333, 0.6667, 0.5138], ["Ga", 0.8333, 0.1667, 0.5138], ["N", 0.1667, 0.6667, 0.4995], ["N", 0.3333, 1.0, 0.4995], ["N", 0.1667, 0.1667, 0.4995], ["N", 0.3333, 0.5, 0.4995], ["N", 0.5, 0.8333, 0.4995], ["N", 0.5, 0.3333, 0.4995], ["N", 0.6667, 0.6667, 0.4995], ["N", 0.8333, 1.0, 0.4995], ["N", 0.6667, 0.1667, 0.4995], ["N", 0.8333, 0.5, 0.4995], ["N", 0.0, 0.8333, 0.4995], ["N", 1.0, 0.3333, 0.4995], ["Ga", 0.1667, 0.6667, 0.4555], ["Ga", 0.3333, 1.0, 0.4555], ["Ga", 0.1667, 0.1667, 0.4555], ["Ga", 0.3333, 0.5, 0.4555], ["Ga", 0.5, 0.8333, 0.4555], ["Ga", 0.5, 0.3333, 0.4555], ["Ga", 0.6667, 0.6667, 0.4555], ["Ga", 0.8333, 1.0, 0.4555], ["Ga", 0.6667, 0.1667, 0.4555], ["Ga", 0.8333, 0.5, 0.4555], ["Ga", 0.0, 0.8333, 0.4555], ["Ga", 1.0, 0.3333, 0.4555], ["N", 0.0, 0.5, 0.4411], ["N", 0.1667, 0.8333, 0.4411], ["N", 0.0, 0.0, 0.4411], ["N", 0.1667, 0.3333, 0.4411], ["N", 0.3333, 0.6667, 0.4411], ["N", 0.3333, 0.1667, 0.4411], ["N", 0.5, 0.5, 0.4411], ["N", 0.6667, 0.8333, 0.4411], ["N", 0.5, 0.0, 0.4411], ["N", 0.6667, 0.3333, 0.4411], ["N", 0.8333, 0.6667, 0.4411], ["N", 0.8333, 0.1667, 0.4411], ["Ga", 0.0, 0.5, 0.3971], ["Ga", 0.1667, 0.8333, 0.3971], ["Ga", 0.0, 0.0, 0.3971], ["Ga", 0.1667, 0.3333, 0.3971], ["Ga", 0.3333, 0.6667, 0.3971], ["Ga", 0.3333, 0.1667, 0.3971], ["Ga", 0.5, 0.5, 0.3971], ["Ga", 0.6667, 0.8333, 0.3971], ["Ga", 0.5, 0.0, 0.3971], ["Ga", 0.6667, 0.3333, 0.3971], ["Ga", 0.8333, 0.6667, 0.3971], ["Ga", 0.8333, 0.1667, 0.3971], ["N", 0.1667, 0.6667, 0.3827], ["N", 0.3333, 1.0, 0.3827], ["N", 0.1667, 0.1667, 0.3827], ["N", 0.3333, 0.5, 0.3827], ["N", 0.5, 0.8333, 0.3827], ["N", 0.5, 0.3333, 0.3827], ["N", 0.6667, 0.6667, 0.3827], ["N", 0.8333, 1.0, 0.3827], ["N", 0.6667, 0.1667, 0.3827], ["N", 0.8333, 0.5, 0.3827], ["N", 0.0, 0.8333, 0.3827], ["N", 1.0, 0.3333, 0.3827], ["H", 0.3333, 1.0, 0.3598], ["H", 0.1667, 0.1667, 0.3598], ["H", 0.3333, 0.5, 0.3598], ["H", 0.5, 0.8333, 0.3598], ["H", 0.6667, 0.6667, 0.3598], ["H", 0.6667, 0.1667, 0.3598], ["H", 0.8333, 0.5, 0.3598], ["H", 0.0, 0.8333, 0.3598], ["H", 1.0, 0.3333, 0.3598], ["Ga", 0.9982, 0.4997, 0.0018], ["Ga", 0.1691, 0.8348, 0.0031], ["Ga", 0.0015, 0.9958, 0.999], ["Ga", 0.1672, 0.329, 0.9983], ["Ga", 0.3326, 0.6625, 0.0009], ["Ga", 0.3327, 0.1651, 0.0003], ["Ga", 0.4998, 0.4982, 0.9994], ["Ga", 0.6635, 0.8315, 0.001], ["Ga", 0.4981, 0.9985, 0.9998], ["Ga", 0.6654, 0.3345, 0.9994], ["Ga", 0.8283, 0.6669, 0.0016], ["Ga", 0.835, 0.1609, 0.9954], ["N", 0.1681, 0.666, 0.0157], ["N", 0.336, 0.0022, 0.0157], ["N", 0.166, 0.1645, 0.0147], ["N", 0.332, 0.4953, 0.0144], ["N", 0.4982, 0.8328, 0.0148], ["N", 0.4998, 0.3324, 0.0146], ["N", 0.6624, 0.6654, 0.0152], ["N", 0.8338, 0.9974, 0.0133], ["N", 0.6702, 0.1672, 0.0117], ["N", 0.829, 0.4993, 0.0151], ["N", 0.998, 0.829, 0.0151], ["N", 0.9988, 0.3288, 0.0124], ["Ga", 0.1672, 0.6666, 0.059], ["Ga", 0.3344, 0.0011, 0.0589], ["Ga", 0.1668, 0.1667, 0.0581], ["Ga", 0.3329, 0.4988, 0.0581], ["Ga", 0.4996, 0.8333, 0.0584], ["Ga", 0.5001, 0.3334, 0.0582], ["Ga", 0.6656, 0.6662, 0.0587], ["Ga", 0.8339, 0.0003, 0.0575], ["Ga", 0.668, 0.1671, 0.057], ["Ga", 0.8323, 0.4998, 0.0586], ["Ga", 0.9994, 0.8331, 0.0587], ["Ga", 0.9999, 0.3316, 0.0572], ["N", 0.0, 0.5, 0.0728], ["N", 0.1667, 0.8333, 0.0728], ["N", 0.0, 0.0, 0.0728], ["N", 0.1667, 0.3333, 0.0728], ["N", 0.3333, 0.6667, 0.0728], ["N", 0.3333, 0.1667, 0.0728], ["N", 0.5, 0.5, 0.0728], ["N", 0.6667, 0.8333, 0.0728], ["N", 0.5, 0.0, 0.0728], ["N", 0.6667, 0.3333, 0.0728], ["N", 0.8333, 0.6667, 0.0728], ["N", 0.8333, 0.1667, 0.0728], ["Ga", 0.0, 0.5, 0.1167], ["Ga", 0.1667, 0.8333, 0.1167], ["Ga", 0.0, 0.0, 0.1167], ["Ga", 0.1667, 0.3333, 0.1167], ["Ga", 0.3333, 0.6667, 0.1167], ["Ga", 0.3333, 0.1667, 0.1167], ["Ga", 0.5, 0.5, 0.1167], ["Ga", 0.6667, 0.8333, 0.1167], ["Ga", 0.5, 0.0, 0.1167], ["Ga", 0.6667, 0.3333, 0.1167], ["Ga", 0.8333, 0.6667, 0.1167], ["Ga", 0.8333, 0.1667, 0.1167], ["N", 0.1667, 0.6667, 0.1311], ["N", 0.3333, 1.0, 0.1311], ["N", 0.1667, 0.1667, 0.1311], ["N", 0.3333, 0.5, 0.1311], ["N", 0.5, 0.8333, 0.1311], ["N", 0.5, 0.3333, 0.1311], ["N", 0.6667, 0.6667, 0.1311], ["N", 0.8333, 1.0, 0.1311], ["N", 0.6667, 0.1667, 0.1311], ["N", 0.8333, 0.5, 0.1311], ["N", 0.0, 0.8333, 0.1311], ["N", 1.0, 0.3333, 0.1311], ["Ga", 0.1667, 0.6667, 0.1751], ["Ga", 0.3333, 1.0, 0.1751], ["Ga", 0.1667, 0.1667, 0.1751], ["Ga", 0.3333, 0.5, 0.1751], ["Ga", 0.5, 0.8333, 0.1751], ["Ga", 0.5, 0.3333, 0.1751], ["Ga", 0.6667, 0.6667, 0.1751], ["Ga", 0.8333, 1.0, 0.1751], ["Ga", 0.6667, 0.1667, 0.1751], ["Ga", 0.8333, 0.5, 0.1751], ["Ga", 0.0, 0.8333, 0.1751], ["Ga", 1.0, 0.3333, 0.1751], ["N", 0.0, 0.5, 0.1895], ["N", 0.1667, 0.8333, 0.1895], ["N", 0.0, 0.0, 0.1895], ["N", 0.1667, 0.3333, 0.1895], ["N", 0.3333, 0.6667, 0.1895], ["N", 0.3333, 0.1667, 0.1895], ["N", 0.5, 0.5, 0.1895], ["N", 0.6667, 0.8333, 0.1895], ["N", 0.5, 0.0, 0.1895], ["N", 0.6667, 0.3333, 0.1895], ["N", 0.8333, 0.6667, 0.1895], ["N", 0.8333, 0.1667, 0.1895], ["Ga", 0.0, 0.5, 0.2335], ["Ga", 0.1667, 0.8333, 0.2335], ["Ga", 0.0, 0.0, 0.2335], ["Ga", 0.1667, 0.3333, 0.2335], ["Ga", 0.3333, 0.6667, 0.2335], ["Ga", 0.3333, 0.1667, 0.2335], ["Ga", 0.5, 0.5, 0.2335], ["Ga", 0.6667, 0.8333, 0.2335], ["Ga", 0.5, 0.0, 0.2335], ["Ga", 0.6667, 0.3333, 0.2335], ["Ga", 0.8333, 0.6667, 0.2335], ["Ga", 0.8333, 0.1667, 0.2335], ["N", 0.1667, 0.6667, 0.2479], ["N", 0.3333, 1.0, 0.2479], ["N", 0.1667, 0.1667, 0.2479], ["N", 0.3333, 0.5, 0.2479], ["N", 0.5, 0.8333, 0.2479], ["N", 0.5, 0.3333, 0.2479], ["N", 0.6667, 0.6667, 0.2479], ["N", 0.8333, 1.0, 0.2479], ["N", 0.6667, 0.1667, 0.2479], ["N", 0.8333, 0.5, 0.2479], ["N", 0.0, 0.8333, 0.2479], ["N", 1.0, 0.3333, 0.2479], ["H", 0.3333, 1.0, 0.2708], ["H", 0.1667, 0.1667, 0.2708], ["H", 0.3333, 0.5, 0.2708], ["H", 0.5, 0.8333, 0.2708], ["H", 0.6667, 0.6667, 0.2708], ["H", 0.6667, 0.1667, 0.2708], ["H", 0.8333, 0.5, 0.2708], ["H", 0.0, 0.8333, 0.2708], ["H", 1.0, 0.3333, 0.2708], ["O", 0.1433, 0.3405, 0.6687], ["O", 0.848, 0.299, 0.8203], ["O", 0.6563, 0.0579, 0.8264], ["O", 0.712, 0.5151, 0.7199], ["N", 0.808, 0.8474, 0.9089], ["Be", 0.0709, 0.4047, 0.6866], ["O", 0.2006, 0.9274, 0.8316], ["O", 0.4851, 0.0188, 0.6722], ["O", 0.2031, 0.7994, 0.7707], ["O", 0.0244, 0.1076, 0.9027], ["O", 0.6659, 0.3704, 0.9573], ["Be", 0.9676, 0.0917, 0.8659], ["N", 0.9746, 0.9602, 0.6746], ["O", 0.0162, 0.7252, 0.9216], ["Ti", 0.8878, 0.2185, 0.7318], ["O", 0.3316, 0.8329, 0.9169], ["Ti", 0.6624, 0.1755, 0.6904], ["Ti", 0.2341, 0.2948, 0.7011], ["Ti", 0.4886, 0.3129, 0.9357], ["N", 0.9922, 0.5291, 0.9608], ["Ti", 0.024, 0.8433, 0.6974], ["O", 0.5632, 0.5362, 0.6677], ["O", 0.511, 0.6821, 0.7964], ["O", 0.4822, 0.981, 0.9584], ["N", 0.6843, 0.6082, 0.8356], ["O", 0.6514, 0.3525, 0.8474], ["O", 0.8367, 0.5003, 0.7732], ["O", 0.144, 0.9375, 0.7298], ["Ti", 0.1817, 0.0651, 0.8145], ["Ti", 0.4878, 0.6296, 0.6902], ["O", 0.0407, 0.0019, 0.7818], ["O", 0.6526, 0.8166, 0.6699], ["Ti", 0.7872, 0.6098, 0.7991], ["Ti", 0.2817, 0.3466, 0.8685], ["O", 0.3841, 0.84, 0.8187], ["Ti", 0.4699, 0.8096, 0.9339], ["Ti", 0.1527, 0.1383, 0.9363], ["O", 0.1767, 0.7352, 0.858], ["O", 0.3569, 0.6528, 0.6721], ["Be", 0.3392, 0.8467, 0.787], ["O", 0.5827, 0.4752, 0.7764], ["O", 0.4816, 0.8899, 0.7704], ["O", 0.8436, 0.1291, 0.9541], ["Ti", 0.8278, 0.0445, 0.9186], ["Ti", 0.6665, 0.699, 0.9327], ["N", 0.4991, 0.4972, 0.956], ["O", 0.1366, 0.5659, 0.9088], ["O", 0.9382, 0.7136, 0.8662], ["O", 0.1896, 0.3155, 0.9566], ["Ti", 0.3735, 0.2869, 0.7586], ["Ti", 0.9499, 0.3114, 0.859], ["Ti", 0.8935, 0.5341, 0.7019], ["Be", 0.0896, 0.8764, 0.9417], ["Ti", 0.7564, 0.5225, 0.867], ["O", 0.6267, 0.9544, 0.9108], ["Ti", 0.6774, 0.6502, 0.74], ["N", 0.7517, 0.955, 0.7884], ["O", 0.8229, 0.4809, 0.9039], ["O", 0.3381, 0.8581, 0.7179], ["Be", 0.1956, 0.826, 0.7363], ["O", 0.4551, 0.9857, 0.8663], ["N", 0.0377, 0.9883, 0.9581], ["Be", 0.3166, 0.8783, 0.8459], ["N", 0.7828, 0.7376, 0.7743], ["N", 0.0719, 0.3534, 0.7211], ["O", 0.1921, 0.8485, 0.9618], ["Be", 0.3369, 0.9208, 0.6869], ["N", 0.5713, 0.7441, 0.7261], ["O", 0.1904, 0.8681, 0.6724], ["N", 0.349, 0.1669, 0.9573], ["Be", 0.1661, 0.0534, 0.7554], ["Ti", 0.8549, 0.1373, 0.8051], ["Ti", 0.5649, 0.8616, 0.8082], ["O", 0.1277, 0.3665, 0.8709], ["O", 0.7955, 0.6616, 0.9593], ["Ti", 0.8719, 0.9296, 0.7626], ["O", 0.6448, 0.3212, 0.6705], ["Ti", 0.9755, 0.8809, 0.8904], ["N", 0.1993, 0.2062, 0.7393], ["O", 0.6345, 0.8111, 0.9594], ["N", 0.828, 0.1409, 0.8803], ["Ti", 0.6145, 0.9896, 0.8701], ["O", 0.9392, 0.4742, 0.8596], ["N", 0.5012, 0.2619, 0.7302], ["O", 0.3448, 0.3427, 0.9086], ["O", 0.9814, 0.1717, 0.8342], ["O", 0.487, 0.1753, 0.912], ["N", 0.3385, 0.236, 0.6752], ["Ti", 0.3564, 0.499, 0.9362], ["O", 0.1787, 0.9865, 0.9137], ["Ti", 0.4751, 0.5152, 0.8067], ["N", 0.7914, 0.3247, 0.7206], ["Ti", 0.5787, 0.6474, 0.8661], ["O", 0.3133, 0.4027, 0.7841], ["Ti", 0.6592, 0.2303, 0.8212], ["O", 0.5952, 0.825, 0.8518], ["N", 0.4163, 0.5077, 0.8487], ["Ti", 0.8082, 0.9106, 0.6958], ["Ti", 0.364, 0.0153, 0.9311], ["O", 0.2503, 0.2082, 0.8438], ["N", 0.4895, 0.6623, 0.9115], ["O", 0.6261, 0.2345, 0.783], ["O", 0.8736, 0.0412, 0.7275], ["Be", 0.0708, 0.7695, 0.8371], ["Ti", 0.0458, 0.6251, 0.8842], ["O", 0.8993, 0.6644, 0.6724], ["Ti", 0.0376, 0.6206, 0.7708], ["N", 0.4049, 0.4499, 0.7139], ["Ti", 0.6762, 0.3546, 0.7488], ["N", 0.3205, 0.6452, 0.958], ["O", 0.9799, 0.6853, 0.8085], ["Ti", 0.5094, 0.3631, 0.6943], ["O", 0.9954, 0.4777, 0.6733], ["N", 0.8432, 0.7962, 0.7199], ["O", 0.9795, 0.9625, 0.8559], ["N", 0.3077, 0.1317, 0.7837], ["N", 0.9574, 0.2374, 0.7708], ["O", 0.6491, 0.5617, 0.8941], ["Ti", 0.5083, 0.8792, 0.7314], ["O", 0.1269, 0.522, 0.7743], ["Ti", 0.1424, 0.3708, 0.7611], ["Ti", 0.1626, 0.6652, 0.9427], ["Ti", 0.8459, 0.5352, 0.9421], ["O", 0.7981, 0.1596, 0.6716], ["O", 0.648, 0.0536, 0.7224], ["N", 0.0281, 0.6598, 0.7267]]}, "definitions": "The barrier for holes is the channel's valence edge less the insulator's, and that for electrons is the insulator's conduction edge less the channel's. By our own rule, the glass's valence edge passes over one filled level for every 20 anions, which in oxides usually puts it 0.2 to 0.7 eV under the highest, and with nitrogen can put it further. Its conduction edge passes over up to as many empty levels that are spread over fewer than ten atoms.", "run_times": ["r²SCAN and HSE06 on the channel's crystal (4 atoms): 11 s on 16 vCPUs (Intel Xeon).", "melt, quench and vibrations of the glass with PET-MAD, 6 runs (113 atoms): 1,085 to 2,674 s each on 4 vCPUs (AMD EPYC, Intel Xeon).", "r²SCAN relaxation of the glass in the DFT code, 6 runs (113 atoms): 223 to 890 s each on 16 vCPUs (AMD EPYC, Intel Xeon).", "levels of the glass in the DFT code, once with HSE06 and twice with dielectric-dependent PBE0, 6 runs (113 atoms): 370 to 786 s each on 16 vCPUs (AMD EPYC, Intel Xeon).", "melt and quench of the insulator on the channel with PET-MAD, 10 runs (294 atoms): 917 to 1,589 s each on 16 vCPUs (AMD EPYC, Intel Xeon).", "r²SCAN relaxation of the stack in the DFT code, 10 runs (384 atoms): 327 to 1,769 s each on 16 vCPUs (Intel Xeon)."]}